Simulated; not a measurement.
{"material": "amorphous SiO₂/largely crystalline HfO₂ with an oxide layer of 75% Ta and 25% V", "family": "dipole layers between amorphous silica and largely crystalline hafnia", "design": {"dopant": "Ta", "codopant": "V", "share": 25}, "added_cations_1e14_per_cm2": {"Ta": 5.44, "V": 1.81}, "method": "Learned potentials made this structure. NEP89 quenched the two films, and PET-MAD relaxed them, and then, with every mass set to 25 u, melted the middle of the stack at 5000 K, held it at 3200 K for 4.5 ps, cooled it to 1400 K in 9 ps and then to 100 K, and relaxed it. r²SCAN at 500 eV (PAW, Γ point, dipole correction) then relaxed it for up to 12 steps, towards 0.12 eV/Å. Atoms tagged 0 stayed where the potentials put them, and those tagged 2 moved as one body. The undoped stacks' and crystalline oxides' values were calculated beforehand in the DFT code, with the same PAW files. A threshold shift is the vacuum step of a blank, which is the same stack with a layer of HfO₂, less this stack's.", "check_against_measurements": "This method missed its check: for six elements, differences between mean shifts were 0.32 V off, where 0.25 was allowed and predicting no change gives 0.44. That supports a large change's direction, and not its size. The other quantities are unchecked. No measured shift was compared for V.", "limits": "There is no silicon channel, gate metal or fixed charge, and the layer was put at the interface by hand. The potentials have no explicit long-range electrostatics. PET-MAD's energies favour large dipoles more than r²SCAN's do, so it probably exaggerates differences between layers. The slab's free faces can set its gap. The melt's height is fixed by an assumed volume for each oxide, which the added thickness mostly repeats.", "note": "This is one small glass. Its step scatters from glass to glass by 0.6 to 1.2 V, depending on the layer, so only the mean of many is a prediction. A state's shares are as the DFT code divides it among the atoms, and another division would give other shares.", "zero_of_the_shifts": "The blank only adds HfO₂ to HfO₂, which should shift nothing, yet its vacuum step lies 0.26 ± 0.05 V from that of the stack with no layer, for an unknown cause. So the zero of these shifts is unsure by about that much, and those from the blank were mostly more negative than the measured ones. This layer's mean shift is negative from the blank and positive from the stack with no layer, so the calculation doesn't show which way it moves a threshold.", "threshold_shift_of_all_cells_V": {"mean": -0.199, "standard_error": 0.051, "cells": 126, "mean_from_the_stack_with_no_layer": 0.058}, "r2SCAN": {"vacuum_step_hafnia_less_silica_eV": -2.16, "slab_gap_eV": 2.949, "highest_filled_state_shares": {"O": 0.96, "Si": 0.03, "Hf": 0.01, "Ta": 0.0, "V": 0.01}, "lowest_empty_state_shares": {"O": 0.26, "Si": 0.0, "Hf": 0.01, "Ta": 0.05, "V": 0.68}, "threshold_shift_V": 0.893, "largest_force_left_eV_per_angstrom": 0.06, "dopants": {"Ta": {"effective_coordination_number": 4.82, "oxygen_bond_angstrom": 1.929, "share_of_its_oxygens_on_Si": 0.1, "share_of_its_oxygens_on_Hf": 0.66}, "V": {"effective_coordination_number": 3.55, "oxygen_bond_angstrom": 1.722, "share_of_its_oxygens_on_Si": 0.0, "share_of_its_oxygens_on_Hf": 0.33}}, "Si_O_Si_bridges": 45, "oxygens_on_one_Si": 6, "O_O_bonds": 0}, "structure_from_the_learned_potentials": {"cell_angstrom": [10.5, 10.5, 30.0], "elements": "O O Si O O O O O O Si Si O Si Si Si O O O Si O O O Si O O O Si Si O O Si O O O Si O Si O O Si O O O O O Si O Si O Si Si O O Si Si Si O O O O O Si O O O O Si Si O O O O Hf O O Hf Hf O O Hf O O O Hf O O O O O O O O O Hf O O O Hf Hf O O Hf O Hf O O Hf O Hf O Hf O O O Hf O Hf Hf O O O O O Hf Hf O Hf Hf Hf Hf O O O O O O Hf O O O O Hf O O O Ta O Ta O V Ta O O O Ta O V O O Ta O O O O O O O O O Ta O O", "tags": "0111101110000010111110111110000101101110001000100110001101101110110101012112212111112221121122221122211112222121211112222211211211111122112222221111111111111111111111111111", "positions_angstrom": [[4.499, 5.243, 8.161], [1.846, 2.369, 9.84], [5.35, 4.353, 12.214], [7.663, 8.943, 13.835], [2.574, 8.283, 11.915], [5.368, 9.921, 7.991], [5.102, 7.212, 12.562], [9.253, 0.512, 9.748], [9.707, 6.253, 10.967], [0.792, 3.009, 8.812], [7.914, 2.068, 6.537], [8.447, 5.785, 8.67], [2.76, 0.124, 5.797], [0.438, 2.083, 6.027], [8.573, 6.773, 9.946], [2.792, 8.955, 5.383], [1.154, 5.414, 12.279], [8.979, 8.284, 9.436], [10.131, 5.976, 12.504], [7.218, 6.775, 10.82], [0.727, 9.332, 10.331], [0.823, 3.657, 5.642], [5.826, 7.54, 11.171], [5.985, 1.136, 10.004], [8.93, 9.488, 11.754], [7.922, 2.498, 11.078], [1.592, 1.854, 11.377], [3.788, 9.513, 8.184], [1.086, 4.467, 8.093], [6.609, 2.054, 5.532], [2.963, 7.455, 6.214], [4.778, 7.147, 9.97], [4.731, 3.863, 5.907], [6.923, 0.655, 12.536], [4.371, 5.581, 9.728], [4.02, 1.155, 5.378], [2.477, 4.612, 11.848], [9.116, 4.93, 13.242], [6.328, 9.069, 11.33], [8.201, 5.135, 7.214], [9.337, 1.757, 5.784], [6.716, 5.608, 6.645], [10.491, 1.772, 11.666], [8.079, 3.522, 7.241], [2.84, 0.066, 7.416], [6.01, 0.874, 8.407], [5.447, 4.758, 10.639], [5.057, 2.26, 6.065], [9.622, 5.495, 6.443], [9.331, 1.95, 10.53], [6.519, 1.747, 11.42], [3.342, 8.028, 7.691], [1.396, 0.926, 5.337], [5.08, 5.308, 6.632], [2.242, 9.496, 10.921], [7.774, 4.964, 14.179], [7.493, 1.018, 7.728], [2.295, 0.448, 11.684], [3.854, 4.92, 12.732], [1.676, 6.366, 6.231], [2.911, 5.12, 10.342], [7.437, 9.636, 12.387], [9.858, 3.117, 9.542], [4.261, 6.503, 5.834], [3.347, 9.606, 9.739], [5.696, 8.602, 17.44], [0.707, 5.04, 6.581], [9.625, 9.517, 10.289], [0.707, 1.94, 7.609], [2.266, 3.056, 12.198], [5.08, 1.998, 7.678], [5.454, 2.731, 12.137], [9.127, 4.664, 23.124], [5.623, 10.252, 20.978], [0.065, 5.582, 16.164], [3.876, 2.077, 24.23], [7.376, 2.078, 24.232], [2.078, 2.193, 20.836], [5.625, 6.026, 24.605], [3.851, 1.092, 20.559], [10.342, 10.008, 14.615], [5.615, 4.984, 20.953], [9.136, 10.134, 20.911], [0.396, 0.957, 20.511], [0.372, 8.801, 22.848], [9.128, 3.222, 24.654], [3.875, 8.8, 22.845], [5.467, 6.06, 17.235], [0.339, 4.788, 19.167], [3.88, 6.078, 22.646], [4.413, 7.574, 15.201], [9.384, 3.029, 17.089], [7.37, 8.799, 22.847], [9.12, 9.913, 23.131], [7.374, 6.08, 22.646], [9.121, 0.778, 24.604], [2.119, 7.452, 20.718], [9.175, 8.734, 19.197], [5.623, 9.916, 23.134], [7.38, 3.55, 22.838], [2.125, 3.219, 24.648], [0.365, 6.293, 20.517], [3.812, 2.448, 19.057], [2.011, 8.865, 19.183], [9.092, 4.908, 20.969], [0.376, 6.08, 22.645], [5.628, 4.666, 23.123], [5.624, 0.781, 24.611], [0.372, 7.323, 24.234], [3.942, 10.16, 19.114], [3.874, 7.324, 24.234], [2.164, 5.996, 14.509], [9.12, 8.468, 24.659], [7.866, 7.077, 18.646], [7.105, 7.191, 16.804], [0.499, 2.257, 18.864], [9.196, 3.492, 19.295], [0.374, 2.077, 24.228], [2.123, 6.024, 24.601], [3.878, 3.548, 22.836], [2.124, 0.778, 24.601], [0.372, 0.829, 22.645], [2.574, 8.868, 17.141], [7.472, 0.943, 20.452], [7.37, 7.324, 24.235], [2.588, 6.028, 17.016], [3.352, 7.352, 13.493], [2.123, 9.911, 23.129], [7.435, 6.12, 20.473], [3.865, 6.308, 20.575], [7.32, 4.486, 19.146], [9.191, 2.178, 20.804], [2.164, 4.965, 20.995], [0.378, 7.593, 18.91], [3.881, 0.829, 22.647], [2.123, 8.467, 24.657], [2.106, 3.641, 19.366], [7.813, 1.947, 18.7], [7.371, 0.83, 22.648], [0.376, 3.549, 22.834], [5.621, 8.471, 24.663], [2.127, 4.663, 23.123], [9.124, 6.026, 24.603], [5.626, 3.224, 24.649], [5.768, 2.257, 20.501], [9.325, 8.513, 14.753], [1.278, 0.68, 16.388], [3.977, 7.224, 16.959], [7.38, 0.917, 16.016], [1.518, 5.081, 15.812], [5.487, 9.019, 19.308], [7.612, 3.678, 15.153], [0.508, 8.051, 15.91], [7.78, 6.32, 15.111], [7.483, 2.505, 16.677], [3.86, 7.671, 18.988], [1.444, 9.41, 15.691], [2.118, 10.168, 20.913], [3.896, 4.874, 19.135], [0.682, 2.405, 16.653], [9.102, 7.456, 20.762], [1.999, 3.61, 17.277], [2.475, 9.081, 14.441], [7.293, 9.775, 19.166], [6.487, 4.922, 13.18], [0.959, 3.37, 15.103], [5.767, 7.518, 20.504], [8.581, 8.567, 16.563], [10.082, 7.307, 13.432], [5.433, 3.659, 19.179], [0.316, 10.071, 18.993], [5.778, 3.112, 17.427]]}, "structure_after_r2SCAN": {"cell_angstrom": [10.5, 10.5, 30.0], "elements": "O O Si O O O O O O Si Si O Si Si Si O O O Si O O O Si O O O Si Si O O Si O O O Si O Si O O Si O O O O O Si O Si O Si Si O O Si Si Si O O O O O Si O O O O Si Si O O O O Hf O O Hf Hf O O Hf O O O Hf O O O O O O O O O Hf O O O Hf Hf O O Hf O Hf O O Hf O Hf O Hf O O O Hf O Hf Hf O O O O O Hf Hf O Hf Hf Hf Hf O O O O O O Hf O O O O Hf O O O Ta O Ta O V Ta O O O Ta O V O O Ta O O O O O O O O O Ta O O", "tags": "0111101110000010111110111110000101101110001000100110001101101110110101012112212111112221121122221122211112222121211112222211211211111122112222221111111111111111111111111111", "positions_angstrom": [[4.499, 5.243, 8.161], [1.869, 2.374, 9.826], [5.504, 4.288, 12.197], [7.901, 8.915, 13.902], [2.687, 8.245, 11.904], [5.368, 9.921, 7.991], [5.268, 7.102, 12.513], [9.353, 0.494, 9.767], [9.925, 6.23, 10.876], [0.792, 3.009, 8.812], [7.914, 2.068, 6.537], [8.447, 5.785, 8.67], [2.76, 0.124, 5.797], [0.438, 2.083, 6.027], [8.708, 6.74, 9.941], [2.792, 8.955, 5.383], [1.348, 5.397, 12.275], [9.04, 8.276, 9.468], [10.325, 5.956, 12.419], [7.422, 6.686, 10.91], [0.815, 9.272, 10.323], [0.823, 3.657, 5.642], [6.03, 7.474, 11.163], [6.033, 1.091, 10.016], [9.09, 9.501, 11.802], [7.989, 2.423, 11.125], [1.67, 1.843, 11.364], [3.788, 9.513, 8.184], [1.086, 4.467, 8.093], [6.609, 2.054, 5.532], [2.963, 7.455, 6.214], [5.006, 7.116, 9.933], [4.731, 3.863, 5.907], [6.993, 0.584, 12.574], [4.518, 5.565, 9.729], [4.02, 1.155, 5.378], [2.648, 4.563, 11.843], [9.325, 4.875, 13.113], [6.524, 8.993, 11.381], [8.201, 5.135, 7.214], [9.337, 1.757, 5.784], [6.716, 5.608, 6.645], [10.574, 1.796, 11.69], [8.079, 3.522, 7.241], [2.84, 0.066, 7.416], [6.01, 0.874, 8.407], [5.588, 4.707, 10.624], [5.057, 2.26, 6.065], [9.622, 5.495, 6.443], [9.405, 1.926, 10.56], [6.589, 1.664, 11.438], [3.342, 8.028, 7.691], [1.396, 0.926, 5.337], [5.08, 5.308, 6.632], [2.316, 9.465, 10.927], [8.011, 4.849, 14.075], [7.493, 1.018, 7.728], [2.34, 0.422, 11.677], [4.018, 4.857, 12.739], [1.676, 6.366, 6.231], [3.07, 5.126, 10.367], [7.598, 9.593, 12.452], [9.874, 3.112, 9.565], [4.261, 6.503, 5.834], [3.411, 9.594, 9.749], [6.053, 8.491, 17.301], [0.707, 5.04, 6.581], [9.722, 9.499, 10.305], [0.707, 1.94, 7.609], [2.411, 3.012, 12.177], [5.08, 1.998, 7.678], [5.535, 2.668, 12.145], [9.564, 4.491, 22.989], [6.046, 10.073, 20.851], [0.38, 5.47, 16.234], [4.313, 1.904, 24.094], [7.813, 1.905, 24.096], [2.494, 2.016, 20.704], [6.062, 5.854, 24.469], [4.274, 0.919, 20.425], [10.693, 10.007, 14.553], [6.045, 4.799, 20.823], [9.569, 9.956, 20.769], [0.812, 0.783, 20.369], [0.809, 8.628, 22.713], [9.565, 3.049, 24.518], [4.312, 8.627, 22.71], [5.854, 5.937, 17.105], [0.765, 4.609, 19.063], [4.316, 5.905, 22.51], [4.674, 7.44, 15.088], [9.774, 2.905, 16.976], [7.807, 8.626, 22.711], [9.557, 9.74, 22.996], [7.81, 5.907, 22.51], [9.558, 0.605, 24.468], [2.54, 7.269, 20.599], [9.592, 8.553, 19.015], [6.06, 9.743, 22.999], [7.817, 3.377, 22.702], [2.562, 3.046, 24.512], [0.783, 6.126, 20.383], [4.23, 2.272, 18.932], [2.424, 8.692, 19.076], [9.51, 4.734, 20.838], [0.813, 5.908, 22.509], [6.065, 4.493, 22.987], [6.061, 0.608, 24.475], [0.809, 7.15, 24.099], [4.367, 9.993, 18.994], [4.311, 7.151, 24.099], [2.357, 5.959, 14.488], [9.556, 8.295, 24.523], [8.225, 6.92, 18.522], [7.465, 7.103, 16.683], [0.908, 2.091, 18.723], [9.61, 3.326, 19.182], [0.811, 1.904, 24.093], [2.56, 5.851, 24.465], [4.315, 3.375, 22.7], [2.561, 0.605, 24.466], [0.808, 0.656, 22.509], [2.953, 8.722, 17.041], [7.903, 0.759, 20.316], [7.807, 7.151, 24.1], [2.95, 5.888, 16.979], [3.538, 7.279, 13.42], [2.56, 9.738, 22.994], [7.856, 5.953, 20.334], [4.292, 6.128, 20.443], [7.744, 4.326, 19.008], [9.617, 2.003, 20.683], [2.606, 4.786, 20.864], [0.801, 7.421, 18.784], [4.318, 0.656, 22.512], [2.56, 8.294, 24.522], [2.54, 3.468, 19.242], [8.227, 1.782, 18.586], [7.808, 0.657, 22.512], [0.813, 3.376, 22.698], [6.058, 8.298, 24.528], [2.564, 4.49, 22.987], [9.561, 5.853, 24.467], [6.063, 3.051, 24.514], [6.192, 2.071, 20.37], [9.662, 8.533, 14.691], [1.738, 0.58, 16.293], [4.347, 7.068, 16.848], [7.874, 0.769, 15.857], [1.818, 4.99, 15.784], [5.902, 8.846, 19.189], [7.956, 3.532, 15.02], [0.87, 7.985, 15.741], [8.038, 6.177, 15.026], [7.899, 2.353, 16.534], [4.276, 7.514, 18.885], [1.844, 9.342, 15.621], [2.543, 9.994, 20.785], [4.335, 4.7, 19.002], [1.077, 2.288, 16.542], [9.515, 7.277, 20.604], [2.402, 3.475, 17.16], [2.873, 9.092, 14.365], [7.709, 9.606, 19.039], [6.669, 4.812, 13.158], [1.288, 3.308, 15.016], [6.18, 7.341, 20.394], [8.998, 8.464, 16.543], [10.28, 7.293, 13.345], [5.861, 3.476, 19.049], [0.738, 9.903, 18.85], [6.192, 2.931, 17.298]]}, "run_times": ["melt and quench of 2 cells with the learned potential PET-MAD, 64 runs (172 atoms): 2,149 to 5,078 s each on 4 vCPUs (AMD EPYC, Intel Xeon).", "r²SCAN relaxation, 128 runs (172 atoms): 144 to 738 s each on 16 vCPUs (AMD EPYC, Intel Xeon).", "HSE06 single point, 4 runs (172 atoms): 580 to 1,245 s each on 16 vCPUs (AMD EPYC, Intel Xeon)."]}